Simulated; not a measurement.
{"step": "SiCl2I2* → SiCl2I* + I*", "face": "CoSi₂(110)", "about": "Part of a network of reactions for the thermal atomic layer deposition of CoSi2 on itself. The slab was cut from the crystal at rev-vdW-DF2's lattice (a = 5.349 Å), and is 7.6 Å thick, with its lowest 60% of atoms held and Co and Si outermost. In rev-vdW-DF2 its surface energy is 16% above that of the lowest face that was tried, (111), at chemical potentials midway between those of the film's equilibria with its two neighbouring solids. In rev-vdW-DF2's tests of this slab with Cl, CO and an adatom, a finer k-mesh than the energies' moved an energy of adsorption by up to 0.03 eV (1.8%), a wider cell (where the site was the same) by 0.02 eV (1.3%), and more held layers by 0.03 eV (1.8%), where the percentages are of those energies' mean size.", "method": "Plane-wave PAW DFT in our DFT code. rev-vdW-DF2 made the structures and vibrations, from starts that learned potentials proposed, and r²SCAN+rVV10, optB88-vdW and RPBE are single points on those structures. optB88-vdW is close kin to rev-vdW-DF2, so their agreement shows little, and RPBE has no dispersion, so it binds large fragments too weakly. A star marks what is adsorbed. Each fragment is alone in its cell on a clean face, where a film that grows is crowded and rough. Energies are electronic, with no zero-point energy unless they say so. The slab is Co30Si60, with its lowest 54 atoms held, in a cell of 1.21 nm² by 27.5 Å, with a dipole correction. Its k-mesh is 2×2 shifted for structures and 3×3 shifted for energies, which are extrapolated from a Gaussian smearing of 0.2 eV. Each energy had a search for lower electronic states. rev-vdW-DF2's also tested for a magnet, and the other methods have spin only where it found one. Wavenumbers are with the slab held still, so by the reduced mass the stretch of a bond to one of its atoms is too low, by up to about half where that atom is much the lighter. Reactants and products are each at their lowest found, and apart, from runs that aren't among those timed here. For a metal complex that any cycle doses, a whole silane, H2, O2, O3 and N2O, that is only among the forms in which it lands from the gas. Free molecules and solids were relaxed in rev-vdW-DF2 too, in cells and meshes of their own, and each method has one cutoff for them and the slab. Atoms count as bonded within 1.22 times the sum of their covalent radii plus 0.1 Å, and hollows of different stacking aren't told apart.", "search": "The learned potential PET-MAD began 18 scans and 40 guesses with the bonds half made, and refined the lowest, which it also tried at 24 other places. Another learned potential climbed from 32 copies of the lowest tops. DFT tried 3 of the lowest paths, and a lower one may exist. Moves between sites and conformers are taken to be faster than the step. One calculator jumped between all these structures, which is the likely cause of any warning on its trajectory's energy.", "known_errors": ["Against 15 barriers of small molecules on Ru, Rh, Ir and NiAl, derived from measurements (three are those of functionals that match molecular beams, one of them RPBE), the mean absolute error was 0.41 eV (46% of the mean size) in rev-vdW-DF2, 0.50 (55%) in r²SCAN+rVV10, 0.35 (39%) in optB88-vdW and 0.16 (18%) in RPBE. On average rev-vdW-DF2 put the 7 from the gas 0.56 eV (77%) too low, the 5 splittings on the surface 0.29 eV (31%) too low and the 3 recombinations 0.28 eV (22%) too high. In rev-vdW-DF2, 29 differences between them of over 0.2 eV (0.87 on average) were 58% off, and 86% had the right sign. So rev-vdW-DF2 missed our pass mark (0.2 eV and 25%, with differences under 50% off and 85% right in sign). RPBE met it. Trends between faces are barely tested. No measured case had a halogen, a precursor or a large ligand, or was on Mo or a silicide.", "A random 162 steps were searched again on PET-MAD alone, about three times as hard and from another seed. In rev-vdW-DF2 its top was over 0.1 eV lower (about 14% of a typical barrier) in 24, and that much higher in 11. Only 10 of the lower ones were converged saddles that lead to the products, and those were at most 0.5 eV lower.", "As a test of the program alone, VASP made r²SCAN+rVV10 single points on the same structures for 1099 steps of smaller fragments without spin. Its barriers differed from our DFT code's by a mean 0.004 eV (0.6% of their mean size), and by at most 0.03."], "outcome": "The top is a saddle that was converged on DFT's forces, with a negative curvature along its mode. DFT relaxations from its two sides gave the structures before and after it. Those could stop at 0.05 eV/Å, so either may be a shelf and no true minimum.", "top_above_the_reactants_eV": {"rev-vdW-DF2": 0.25, "r²SCAN+rVV10": 0.37, "optB88-vdW": 0.27, "RPBE": 0.39, "range": "0.14 eV, 44% of their mean size (0.12 eV without RPBE)"}, "top_above_the_free_molecule_eV": {"rev-vdW-DF2": -0.75, "r²SCAN+rVV10": -0.7, "optB88-vdW": -0.8, "RPBE": 0.47, "range": "1.27 eV, 187% of their mean size (0.10 eV without RPBE)", "signs": "differ, but only by RPBE's"}, "reaction_energy_eV": {"rev-vdW-DF2": -1.51, "r²SCAN+rVV10": -1.74, "optB88-vdW": -1.4, "RPBE": -1.25, "range": "0.49 eV, 33% of their mean size (0.34 eV without RPBE)", "signs": "agree"}, "rates": {"about": "By transition-state theory, at kT/h over the highest in free energy of the top and the two sides, with no tunnelling, diffusion or count of equivalent paths. Where two fragments meet, a constant is per site, and is to be multiplied by both coverages. The adsorbate's atoms vibrate harmonically on a rigid slab, with imaginary modes and those under 50 cm⁻¹ raised to that, which understates the entropy of what is loosely bound.", "°C": [200, 300, 400], "forward": {"rev-vdW-DF2_zero_point_change_to_the_top_eV": -0.03, "rev-vdW-DF2_prefactor_over_the_top_at_300_°C_per_s": "9.9e+12", "log10_rate_constant_per_s": {"rev-vdW-DF2": [10.6, 11.1, 11.4], "r²SCAN+rVV10": [9.4, 10.0, 10.5], "optB88-vdW": [10.4, 10.9, 11.2], "RPBE": [9.2, 9.9, 10.4], "range": [1.4, 1.2, 1.0], "range_without_RPBE": [1.2, 1.1, 0.9]}}, "backward": {"rev-vdW-DF2_zero_point_change_to_the_top_eV": -0.02, "rev-vdW-DF2_prefactor_over_the_top_at_300_°C_per_s": "8.9e+12", "log10_rate_constant_per_s": {"rev-vdW-DF2": [-5.6, -2.3, 0.0], "r²SCAN+rVV10": [-9.3, -5.4, -2.6], "optB88-vdW": [-4.6, -1.6, 0.6], "RPBE": [-4.4, -1.3, 0.8], "range": [4.9, 4.1, 3.4], "range_without_RPBE": [4.7, 3.8, 3.2]}}, "from_the_gas": {"about": "Of an ideal gas that is trapped at every collision, and then either leaves or takes this step, on 15 sites a nm².", "collisions_per_site_and_s_at_10_Pa": [4300.0, 3900.0, 3600.0], "log10_chance_per_collision": {"rev-vdW-DF2": [0.0, 0.0, 0.0], "r²SCAN+rVV10": [0.0, 0.0, 0.0], "optB88-vdW": [0.0, 0.0, 0.0], "RPBE": [-9.6, -8.6, -7.8], "range": [9.6, 8.6, 7.8], "range_without_RPBE": [0.0, 0.0, 0.0]}}}, "in_rev-vdW-DF2": {"apart": {"SiCl2I2*": "I to 1 Co (×2)", "SiCl2I*": "Si to 1 Co; I to 1 Co", "I*": "I to 1 Co and 1 Si"}, "along_the_path": {"before": {"eV_against_the_top_on_the_structures_mesh": -0.24, "parting_Si2–I5_Å": 2.5, "bonded": "I to 1 Co (×2)"}, "top": {"eV_against_the_top_on_the_structures_mesh": 0.0, "parting_Si2–I5_Å": 2.97, "bonded": "I to 1 Co; I to 1 Co and 1 Si"}, "after": {"eV_against_the_top_on_the_structures_mesh": -0.35, "parting_Si2–I5_Å": 5.25, "bonded": "I to 1 Co; I to 1 Co and 1 Si"}}, "at_the_top": {"bonds_to_the_slab_Å": {"I4–Co(s)": [2.62], "I5–Co(s)": [2.62], "I5–Si(s)": [2.8]}, "own_bonds_Å": {"Cl1–Si2": 2.1, "Si2–Cl3": 2.09, "Si2–I4": 2.66, "Si2–I5": 2.97}, "bader_charge_e": -0.31, "bader_charges_e": {"Cl1": -0.73, "Si2": 1.54, "Cl3": -0.71, "I4": -0.24, "I5": -0.17}, "work_function_eV": {"clean": 5.09, "with_it": 5.21}, "d_band_centre_of_the_bonded_atoms_when_clean_eV": -1.17, "largest_move_of_a_slab_atom_Å": 0.19, "wavenumbers_cm-1": "15i 23 28 32 35 38 62 77 95 103 107 181 262 445 497", "structure_Å": "Cl1 0.00 0.00 3.28; Si2 -1.34 -1.57 3.65; Cl3 -1.63 -1.60 5.72; I4 -3.66 -0.69 2.69; I5 -0.34 -3.96 2.19; Co(s) -3.14 -0.59 0.12; Co(s) -1.82 -4.12 0.04; Si(s) 0.07 -5.60 -0.04"}}, "notes": ["SiCl2I2* is taken as it lands from the gas, with no full bond from its Si to the slab. A form with one may be much lower, and may be the one in which it lands on another face."], "run_times": ["a search for a fragment's poses with the learned potential PET-MAD (95 atoms): 625 s on 16 vCPUs (AMD EPYC).", "a search for a step's saddles with the learned potential PET-MAD (95 atoms): 1,810 s on 16 vCPUs (Intel Xeon).", "rev-vdW-DF2 search for a saddle and its ends in our DFT code, with the learned potential PET-MAD choosing the steps, 2 runs (95 atoms): 552 to 984 s each on 16 vCPUs (AMD EPYC).", "rev-vdW-DF2 relaxation of a slab in our DFT code (90 atoms): 25 s on 16 vCPUs (AMD EPYC).", "rev-vdW-DF2 single point on a slab in our DFT code, with a search for lower electronic states, 3 runs (90 to 95 atoms): 54 to 810 s each on 16 vCPUs (Intel Xeon).", "r²SCAN+rVV10 single point on a slab in our DFT code, with a search for lower electronic states, 2 runs (90 to 95 atoms): 215 to 262 s each on 16 vCPUs (Intel Xeon).", "optB88-vdW single point on a slab in our DFT code, with a search for lower electronic states, 2 runs (90 to 95 atoms): 86 to 189 s each on 16 vCPUs (AMD EPYC, Intel Xeon).", "RPBE single point on a slab in our DFT code, with a search for lower electronic states, 2 runs (90 to 95 atoms): 39 to 65 s each on 16 vCPUs (AMD EPYC).", "searches for saddles and their ends with a learned potential, and not DFT (95 atoms): 35 s on one shared H100.", "rev-vdW-DF2 force constants of an adsorbate by finite differences in our DFT code (95 atoms): 467 s on 16 vCPUs (AMD EPYC)."]}